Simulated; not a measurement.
{"formula": "LaPt2Zn3", "space_group": "P6/mmm", "property": "orbital make-up of the electronic states", "method": {"name": "r²SCAN, with Löwdin's projections of the states", "program": "our DFT code", "known_error": "In our tests on 61 crystals, our DFT code and VASP agreed within 0.05 eV on a centre and 1 point on a share nine times in ten, but another choice of orbitals often changes a share by 10 to 60% of itself, and typically moves a centre by 0.1 eV, or by 0.3 for an early metal's d and 0.7 for a metal's p."}, "notes": ["Our DFT code projects the states on free atoms' orbitals, made orthogonal by Löwdin's method, and our own script averages over energy, so counts and shares are approximate.", "A shell's centre is the mean energy of the middle 80% of its filled states, over all its element's atoms, and its marks are the means around their 10% and 90% points. Its count includes its share of the bonds, so a formally empty shell has one too.", "In our tests against measurement (in arXiv:1505.05245 and arXiv:2007.11150), r²SCAN put the d states of Zn and Cd 1.6 to 3.2 eV too high.", "Energies are from the Fermi level, and states are counted down to −12 eV, or −17 for La 5d and Zn 3d. A shell may have gaps between its marks, so its centre is a mean and needn't be a level. Weight in a distant band can pull a mark far out, and the centre too.", "Densities of states are of both spins, and are converged to about 5%, except beside narrow peaks and in dips. Those at the Fermi level are averaged over about 0.1 eV, so beside a steep edge they take in its tail.", "The d shell of La is wide enough to take in part of the neighbours' states, so its weight in the filled states and at the Fermi level can be too high.", "The f shell of La is empty in the free atom, so its count is mixed in from other states, and its weight in the filled states and at the Fermi level depends much on the projection.", "These states are calculated without spin–orbit coupling, which would split Pt 5d."], "caution": "Some of these results are doubtful; see the notes after them.", "values": {"filled_shells": {"La 5d": {"electrons_per_atom": 2.5, "centre_eV": -2.68, "lower_mark_eV": -6.5, "upper_mark_eV": -0.3}, "La 4f": {"electrons_per_atom": 0.2, "centre_eV": -2.38, "lower_mark_eV": -5.1, "upper_mark_eV": -0.2}, "Pt 5d": {"electrons_per_atom": 9.2, "centre_eV": -3.34, "lower_mark_eV": -5.3, "upper_mark_eV": -1.9}, "Zn 3d": {"electrons_per_atom": 10.0, "centre_eV": -7.49, "lower_mark_eV": -7.9, "upper_mark_eV": -6.9}}, "states_at_the_fermi_level_per_eV_per_atom": 0.42, "mean_states_per_eV_per_atom_in_ranges_from_the_fermi_level": {"−1.5 to 0 eV": 0.36, "−0.3 to 0 eV": 0.46, "0 to 0.3 eV": 0.4, "0 to 1.5 eV": 0.47}, "shares_at_the_fermi_level_percent": {"La 5d": 34, "Pt 5d": 14, "La 4f": 4, "Zn 3d": 1, "the rest": 47}, "states_at_the_fermi_level_per_eV_per_atom_of_its_element": {"La 5d": 0.85, "La 4f": 0.089, "Pt 5d": 0.18, "Zn 3d": 0.011}}, "structure": {"cell": {"a": 5.461, "c": 4.21}, "sites": [["La", "1a", 0, 0, 0], ["Pt", "2c", "1/3", "2/3", 0], ["Zn", "3g", 0.5, 0, 0.5]], "relaxed_in": "r²SCAN", "starting_structure": "a calculated one from the Open Quantum Materials Database"}, "ground_state": {"method": "r²SCAN", "program": "our DFT code", "energy_above_hull_meV_per_atom": 29, "magnetic_order": "none"}, "notes_on_the_results": {"notes": ["Within 1.5 eV of the Fermi level the density of states, per eV and atom and averaged over about 0.1 eV, is highest (0.64) at +0.65 eV. Within 1.5 eV of the Fermi level it is lowest (0.24) at −1.25 eV.", "The rest of the states lies in shells that aren't named, such as most elements' outer s, or in no orbital, as between the atoms. At the Fermi level it is so large that the named shells are a poor description. Most metals' empty p shells aren't projected on, so their neighbours' counts and shares take in part of that weight."]}, "run_times": {"this_property": ["Our DFT code, r²SCAN single point with density of states (6 atoms, 576 k-points, 3,136-point k-mesh for the density of states): 31 s on 4 vCPUs (AMD EPYC)."]}}